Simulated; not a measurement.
{"material": "amorphous SiO₂/largely crystalline HfO₂ with an oxide layer of 50% B and 50% In", "family": "dipole layers between amorphous silica and largely crystalline hafnia", "design": {"dopant": "B", "codopant": "In", "share": 50}, "added_cations_1e14_per_cm2": {"B": 3.63, "In": 3.63}, "method": "Learned potentials made this structure. NEP89 quenched the two films, and PET-MAD relaxed them, and then, with every mass set to 25 u, melted the middle of the stack at 5000 K, held it at 3200 K for 4.5 ps, cooled it to 1400 K in 9 ps and then to 100 K, and relaxed it. r²SCAN at 500 eV (PAW, Γ point, dipole correction) then relaxed it for up to 12 steps, towards 0.12 eV/Å. Atoms tagged 0 stayed where the potentials put them, and those tagged 2 moved as one body. The undoped stacks' and crystalline oxides' values were calculated beforehand in the DFT code, with the same PAW files. A threshold shift is the vacuum step of a blank, which is the same stack with a layer of HfO₂, less this stack's.", "check_against_measurements": "This method missed its check: for six elements, differences between mean shifts were 0.32 V off, where 0.25 was allowed and predicting no change gives 0.44. That supports a large change's direction, and not its size. The other quantities are unchecked. No measured shift was compared for B. No measured shift was compared for In.", "limits": "There is no silicon channel, gate metal or fixed charge, and the layer was put at the interface by hand. The potentials have no explicit long-range electrostatics. PET-MAD's energies favour large dipoles more than r²SCAN's do, so it probably exaggerates differences between layers. The slab's free faces can set its gap. The melt's height is fixed by an assumed volume for each oxide, which the added thickness mostly repeats.", "note": "This is one small glass. Its step scatters from glass to glass by 0.6 to 1.2 V, depending on the layer, so only the mean of many is a prediction. A state's shares are as the DFT code divides it among the atoms, and another division would give other shares.", "zero_of_the_shifts": "The blank only adds HfO₂ to HfO₂, which should shift nothing, yet its vacuum step lies 0.26 ± 0.05 V from that of the stack with no layer, for an unknown cause. So the zero of these shifts is unsure by about that much, and those from the blank were mostly more negative than the measured ones. This layer's mean shift is negative from the blank and positive from the stack with no layer, so the calculation doesn't show which way it moves a threshold.", "threshold_shift_of_all_cells_V": {"mean": -0.071, "standard_error": 0.074, "cells": 126, "mean_from_the_stack_with_no_layer": 0.189}, "r2SCAN": {"vacuum_step_hafnia_less_silica_eV": -2.333, "slab_gap_eV": 3.598, "highest_filled_state_shares": {"Si": 0.03, "O": 0.94, "Hf": 0.02, "In": 0.01, "B": 0.0}, "lowest_empty_state_shares": {"Si": 0.0, "O": 0.43, "Hf": 0.55, "In": 0.02, "B": 0.0}, "threshold_shift_V": 0.94, "largest_force_left_eV_per_angstrom": 0.051, "dopants": {"B": {"effective_coordination_number": 3.19, "oxygen_bond_angstrom": 1.402, "share_of_its_oxygens_on_Si": 0.0, "share_of_its_oxygens_on_Hf": 0.85}, "In": {"effective_coordination_number": 4.78, "oxygen_bond_angstrom": 2.148, "share_of_its_oxygens_on_Si": 0.06, "share_of_its_oxygens_on_Hf": 0.83}}, "Si_O_Si_bridges": 47, "oxygens_on_one_Si": 2, "O_O_bonds": 0}, "structure_from_the_learned_potentials": {"cell_angstrom": [10.5, 10.5, 29.0], "elements": "Si O O O O O O O O O Si Si O Si O O O O O Si O O Si Si Si O O Si O O O O O Si Si Si Si O O O Si O Si O O Si O Si O O O O O O O Si Si O O Si O Si Si O O Si O O O O O Si Hf Hf O Hf Hf O O O Hf O Hf O O O O O O O O O O O Hf Hf O O O O O O O O O O O Hf O O O Hf O Hf Hf O Hf O O Hf O Hf Hf O O Hf O O Hf O O Hf Hf O Hf O O O Hf O Hf O O Hf O In O O O O O In B B B O O O B O In In O O", "tags": "01001000000011111010000110011010001111010101011010101011001001100001111011121212221222222221112211222112122112121211121212221112211121211112122111111111111111111111", "positions_angstrom": [[1.001, 0.464, 6.324], [0.675, 9.157, 10.168], [0.733, 9.462, 5.698], [10.414, 1.648, 5.983], [2.487, 9.156, 12.043], [9.079, 9.995, 8.662], [3.467, 5.588, 7.537], [7.79, 6.24, 5.336], [2.524, 7.428, 5.711], [0.857, 7.606, 7.649], [3.625, 1.691, 6.788], [9.263, 5.832, 5.919], [2.915, 4.062, 9.684], [4.01, 9.556, 11.694], [6.276, 1.953, 12.414], [1.131, 1.366, 12.983], [7.338, 6.718, 11.674], [1.061, 4.887, 7.886], [7.137, 1.863, 20.009], [0.24, 6.236, 8.279], [2.949, 3.075, 7.275], [9.174, 3.035, 8.016], [0.988, 7.881, 6.047], [8.105, 5.322, 11.34], [2.41, 3.821, 11.206], [4.939, 6.402, 5.388], [7.831, 2.153, 5.958], [0.134, 1.815, 11.786], [0.303, 6.331, 9.861], [4.55, 7.909, 7.468], [4.886, 1.807, 10.219], [6.599, 3.22, 8.016], [0.977, 0.293, 7.93], [2.572, 4.368, 8.149], [7.668, 2.591, 11.848], [0.07, 10.369, 9.256], [0.534, 6.017, 11.434], [7.334, 9.057, 10.525], [10.41, 6.859, 5.327], [5.189, 8.455, 12.064], [3.802, 6.824, 6.503], [7.772, 2.353, 10.233], [9.294, 2.764, 6.392], [8.038, 4.849, 9.754], [5.089, 1.95, 6.12], [6.355, 7.858, 11.064], [3.632, 3.097, 12.04], [7.906, 3.385, 8.993], [3.283, 0.536, 16.487], [3.947, 0.714, 8.022], [5.186, 8.514, 17.534], [9.305, 6.053, 7.543], [10.428, 1.012, 10.383], [6.349, 5.993, 7.498], [1.934, 5.267, 11.77], [4.751, 1.905, 11.831], [7.565, 9.588, 8.992], [6.233, 4.165, 5.562], [0.661, 7.392, 12.217], [6.339, 5.727, 5.892], [6.504, 0.295, 8.766], [4.954, 0.52, 9.246], [0.864, 8.927, 11.788], [2.498, 0.951, 5.876], [7.126, 8.416, 7.973], [6.422, 2.822, 6.429], [9.533, 4.225, 5.667], [9.64, 5.331, 11.871], [5.631, 7.173, 9.78], [0.984, 3.069, 11.176], [4.312, 9.8, 10.11], [5.906, 7.376, 8.204], [2.016, 3.516, 19.044], [9.223, 1.492, 19.726], [3.177, 3.559, 17.15], [8.865, 7.045, 23.245], [7.307, 10.375, 16.585], [1.861, 8.3, 21.66], [4.084, 9.87, 19.905], [1.864, 0.325, 21.855], [3.614, 9.712, 22.144], [5.363, 8.3, 21.662], [3.474, 9.561, 17.781], [0.117, 5.896, 23.668], [3.614, 3.089, 23.615], [8.864, 5.573, 21.859], [0.114, 8.335, 23.617], [5.362, 3.049, 21.659], [7.11, 3.088, 23.614], [7.113, 8.338, 23.62], [3.615, 0.648, 23.669], [2.663, 4.897, 15.199], [5.818, 3.075, 18.454], [7.114, 9.508, 20.104], [3.614, 4.46, 22.144], [0.114, 9.71, 22.147], [9.129, 2.108, 12.396], [0.289, 7.889, 15.601], [0.114, 3.087, 23.613], [7.113, 0.648, 23.673], [1.864, 3.05, 21.659], [3.37, 1.915, 19.14], [8.952, 0.536, 15.567], [3.614, 5.898, 23.671], [3.92, 7.016, 19.652], [8.863, 8.3, 21.662], [5.366, 0.324, 21.855], [8.923, 8.624, 19.458], [8.494, 5.775, 17.331], [5.363, 5.574, 21.856], [3.552, 4.393, 20.06], [7.113, 9.71, 22.149], [0.832, 2.162, 15.806], [1.865, 7.045, 23.242], [5.098, 1.302, 19.846], [7.076, 4.379, 20.001], [5.535, 8.235, 19.57], [8.863, 0.324, 21.86], [10.158, 7.051, 19.558], [5.364, 1.795, 23.242], [8.072, 8.633, 17.691], [8.864, 1.796, 23.244], [5.363, 7.045, 23.245], [7.112, 5.899, 23.669], [1.92, 8.649, 18.648], [2.05, 1.189, 14.716], [5.464, 0.467, 18.065], [0.114, 0.648, 23.669], [1.865, 1.797, 23.242], [7.415, 8.738, 15.337], [10.165, 10.084, 19.975], [1.809, 7.034, 19.669], [7.112, 4.461, 22.144], [0.305, 4.401, 20.052], [0.115, 4.461, 22.143], [4.159, 0.508, 12.475], [8.433, 3.176, 18.564], [8.582, 0.717, 18.025], [6.942, 7.116, 16.742], [1.866, 5.575, 21.852], [9.608, 2.159, 16.73], [3.61, 8.339, 23.614], [8.863, 3.049, 21.66], [4.696, 1.988, 16.857], [1.913, 5.588, 18.272], [9.533, 9.222, 14.561], [0.299, 2.207, 18.564], [7.411, 4.15, 12.188], [7.508, 5.775, 15.324], [6.848, 6.836, 19.096], [2.674, 8.208, 16.184], [5.229, 5.175, 19.073], [8.334, 5.046, 16.119], [7.119, 3.097, 19.208], [1.437, 8.594, 15.61], [1.4, 9.84, 15.025], [6.223, 1.381, 15.82], [10.218, 9.662, 12.664], [3.039, 3.75, 15.745], [8.892, 3.824, 15.948], [9.046, 5.204, 19.238], [3.138, 6.222, 16.656], [3.558, 2.648, 15.058], [5.178, 5.89, 17.078]]}, "structure_after_r2SCAN": {"cell_angstrom": [10.5, 10.5, 29.0], "elements": "Si O O O O O O O O O Si Si O Si O O O O O Si O O Si Si Si O O Si O O O O O Si Si Si Si O O O Si O Si O O Si O Si O O O O O O O Si Si O O Si O Si Si O O Si O O O O O Si Hf Hf O Hf Hf O O O Hf O Hf O O O O O O O O O O O Hf Hf O O O O O O O O O O O Hf O O O Hf O Hf Hf O Hf O O Hf O Hf Hf O O Hf O O Hf O O Hf Hf O Hf O O O Hf O Hf O O Hf O In O O O O O In B B B O O O B O In In O O", "tags": "01001000000011111010000110011010001111010101011010101011001001100001111011121212221222222221112211222112122112121211121212221112211121211112122111111111111111111111", "positions_angstrom": [[1.001, 0.464, 6.324], [0.773, 9.122, 10.03], [0.733, 9.462, 5.698], [10.414, 1.648, 5.983], [2.584, 9.06, 11.937], [9.079, 9.995, 8.662], [3.467, 5.588, 7.537], [7.79, 6.24, 5.336], [2.524, 7.428, 5.711], [0.857, 7.606, 7.649], [3.625, 1.691, 6.788], [9.263, 5.832, 5.919], [2.934, 4.081, 9.681], [4.088, 9.524, 11.663], [6.296, 1.904, 12.369], [1.292, 1.353, 12.827], [7.34, 6.679, 11.686], [1.061, 4.887, 7.886], [7.778, 1.826, 19.533], [0.24, 6.236, 8.279], [2.949, 3.075, 7.275], [9.174, 3.035, 8.016], [0.988, 7.881, 6.047], [8.118, 5.288, 11.362], [2.387, 3.826, 11.179], [4.939, 6.402, 5.388], [7.831, 2.153, 5.958], [0.181, 1.782, 11.73], [0.283, 6.328, 9.862], [4.55, 7.909, 7.468], [4.874, 1.811, 10.207], [6.599, 3.22, 8.016], [0.977, 0.293, 7.93], [2.572, 4.368, 8.149], [7.712, 2.543, 11.834], [0.078, 10.35, 9.216], [0.528, 6.007, 11.428], [7.371, 9.04, 10.524], [10.41, 6.859, 5.327], [5.265, 8.462, 12.089], [3.802, 6.824, 6.503], [7.787, 2.332, 10.219], [9.294, 2.764, 6.392], [8.042, 4.834, 9.774], [5.089, 1.95, 6.12], [6.403, 7.838, 11.061], [3.605, 3.072, 12.003], [7.906, 3.385, 8.993], [3.918, 0.462, 16.012], [3.947, 0.714, 8.022], [5.808, 8.488, 17.062], [9.305, 6.053, 7.543], [10.468, 0.995, 10.33], [6.349, 5.993, 7.498], [1.932, 5.267, 11.772], [4.769, 1.925, 11.81], [7.565, 9.588, 8.992], [6.233, 4.165, 5.562], [0.661, 7.413, 12.168], [6.339, 5.727, 5.892], [6.504, 0.295, 8.766], [4.968, 0.534, 9.227], [0.972, 8.902, 11.628], [2.498, 0.951, 5.876], [7.126, 8.416, 7.973], [6.422, 2.822, 6.429], [9.533, 4.225, 5.667], [9.648, 5.327, 11.895], [5.645, 7.178, 9.786], [0.952, 3.095, 11.115], [4.393, 9.796, 10.104], [5.906, 7.376, 8.204], [2.67, 3.454, 18.484], [9.877, 1.421, 19.271], [3.864, 3.568, 16.64], [9.523, 6.977, 22.742], [7.851, 10.357, 16.185], [2.519, 8.231, 21.157], [4.745, 9.812, 19.411], [2.522, 0.257, 21.352], [4.272, 9.644, 21.641], [6.022, 8.232, 21.159], [4.077, 9.495, 17.305], [0.775, 5.827, 23.165], [4.272, 3.02, 23.112], [9.522, 5.505, 21.356], [0.772, 8.267, 23.114], [6.02, 2.981, 21.156], [7.768, 3.019, 23.111], [7.771, 8.27, 23.117], [4.273, 0.58, 23.166], [3.332, 4.844, 14.654], [6.476, 3.044, 17.965], [7.761, 9.432, 19.604], [4.272, 4.392, 21.641], [0.772, 9.642, 21.644], [9.178, 2.055, 12.362], [0.88, 7.787, 15.28], [0.773, 3.019, 23.11], [7.771, 0.58, 23.17], [2.522, 2.982, 21.156], [4.059, 1.851, 18.564], [9.52, 0.508, 15.198], [4.273, 5.83, 23.168], [4.567, 6.927, 19.193], [9.521, 8.232, 21.159], [6.024, 0.256, 21.352], [9.578, 8.575, 18.941], [9.137, 5.723, 16.831], [6.021, 5.506, 21.352], [4.176, 4.315, 19.551], [7.772, 9.642, 21.646], [1.501, 2.156, 15.525], [2.524, 6.977, 22.739], [5.771, 1.244, 19.342], [7.738, 4.334, 19.505], [6.164, 8.161, 19.072], [9.521, 0.255, 21.356], [10.803, 6.999, 19.076], [6.023, 1.727, 22.739], [8.751, 8.568, 17.171], [9.522, 1.728, 22.741], [6.021, 6.977, 22.742], [7.77, 5.831, 23.166], [2.564, 8.547, 18.195], [2.565, 1.112, 14.303], [6.155, 0.422, 17.572], [0.773, 0.58, 23.166], [2.523, 1.729, 22.739], [7.892, 8.704, 14.919], [10.829, 10.008, 19.499], [2.445, 6.912, 19.181], [7.77, 4.393, 21.641], [1.001, 4.406, 19.544], [0.773, 4.393, 21.64], [4.146, 0.505, 12.474], [9.085, 3.114, 18.065], [9.198, 0.634, 17.622], [7.559, 7.058, 16.248], [2.525, 5.507, 21.349], [10.206, 2.119, 16.282], [4.268, 8.271, 23.111], [9.521, 2.981, 21.157], [5.3, 1.938, 16.371], [2.549, 5.532, 17.732], [10.005, 9.082, 14.34], [0.942, 2.15, 18.173], [7.439, 4.095, 12.198], [8.178, 5.757, 14.811], [7.492, 6.791, 18.574], [3.28, 8.173, 15.718], [5.859, 5.107, 18.556], [8.992, 5.007, 15.608], [7.77, 3.052, 18.718], [1.993, 8.539, 15.248], [1.872, 9.809, 14.737], [6.853, 1.384, 15.355], [10.388, 9.741, 12.463], [3.69, 3.702, 15.222], [9.546, 3.785, 15.438], [9.717, 5.142, 18.715], [3.754, 6.179, 16.113], [4.156, 2.555, 14.588], [5.796, 5.872, 16.58]]}, "run_times": ["melt and quench of 2 cells with the learned potential PET-MAD, 64 runs (164 atoms): 2,041 to 6,182 s each on 4 vCPUs (AMD EPYC, Intel Xeon).", "r²SCAN relaxation, 128 runs (164 atoms): 115 to 1,090 s each on 16 vCPUs (AMD EPYC, Intel Xeon).", "HSE06 single point, 4 runs (164 atoms): 442 to 849 s each on 16 vCPUs (AMD EPYC, Intel Xeon)."]}